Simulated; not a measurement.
{"formula": "Fe5Co3", "space_group": "R-3m", "property": "magnetic ground state among collinear orders", "method": {"name": "r²SCAN", "program": "dft", "known_error": "On metals of V to Ni other than oxides and halides in our tests, it told rightly whether a magnet has a net moment or is an antiferromagnet in 82 of 96, made strong magnets' net moments 14% too large on average, and gave moments to 13 of 22 that have no magnetic order. Its competing phases and elements may have used any of our builds. Put on one zero, their energies agreed within 0.13 meV per atom in nine of ten, but about one magnetic run in fifty ended in another state."}, "notes": ["The moments are spins alone, and a site's is that within a sphere whose radius is about 0.4 of its atom's shortest bond.", "A label such as Fe1 counts that element's sites, in the structure's order.", "The polarisation is averaged over about 0.1 eV.", "Moments that are too large can reverse the polarisation's sign, as they do in iron.", "r²SCAN puts the magnetic metals Cr, Fe and Co too low in energy beside many of their compounds, so one that has been made can seem unstable, most of all where that element is among its competing phases.", "In our tests r²SCAN made most magnetic metals' net moments too large, a few by over half. A weak moment can be several times too large, and even a large one may not be real."], "caution": "Some of these results are doubtful; see the notes after them.", "values": {"magnetic_order": "ferromagnetic", "kind_of_order_is_decided_in_this_method": true, "net_moment_μB_per_formula_unit": 19.09, "magnetisation_T": 2.44, "site_moments_μB": {"Fe1": 2.59, "Fe2": 2.99, "Fe3": 2.93, "Co1": 1.9, "Co2": 1.92}, "spin_polarisation_at_fermi_level_percent": 12, "list_of_orders": [{"order": "parallel spins", "energy_meV_per_magnetic_atom": 0}, {"order": "spins opposed in 1/4 of the Co2–Fe2 pairs at 2.45 Å, half of the Co1–Fe2 pairs at 2.45 Å and none of the Fe1–Fe3 pairs at 2.46 Å", "energy_meV_per_magnetic_atom": 177}, {"order": "spins opposed in none of the Co2–Fe2 pairs at 2.45 Å, none of the Co1–Fe2 pairs at 2.45 Å and all of the Fe1–Fe3 pairs at 2.46 Å", "energy_meV_per_magnetic_atom": 205}, {"order": "spins opposed in all of the Co2–Fe2 pairs at 2.45 Å, none of the Co1–Fe2 pairs at 2.45 Å and none of the Fe1–Fe3 pairs at 2.46 Å", "energy_meV_per_magnetic_atom": 358}]}, "structure": {"cell": {"a": 4.008, "c": 19.665}, "sites": [["Fe", "3a", 0, 0, 0], ["Fe", "6c", 0, 0, 0.1252], ["Fe", "6c", 0, 0, 0.3753], ["Co", "3b", 0, 0, 0.5], ["Co", "6c", 0, 0, 0.2495]], "relaxed_in": "r²SCAN", "starting_structure": "a calculated one from the Alexandria database"}, "ground_state": {"method": "r²SCAN", "program": "dft", "energy_above_hull_meV_per_atom": 2}, "notes_on_the_results": {"notes": ["By their coarse meshes of k-points, the list's energies can be several meV off.", "This is the lowest state found from 35 collinear starts. The list's distances and energies, per Fe or Co atom, are from rougher runs with fewer k-points, on the structure relaxed from parallel spins. With the two compared states relaxed and with the full k-points, the best other state lies 169 meV per Fe or Co atom higher. The list leaves out further states, from +210 up."]}}